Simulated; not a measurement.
{"formula": "Li3In2(PO4)3", "space_group": "R-3", "property": "orbital make-up of the electronic states", "method": {"name": "r²SCAN, with Löwdin's projections of the states", "program": "our DFT code", "known_error": "In our tests on 61 crystals, our DFT code and VASP agreed within 0.05 eV on a centre and 1 point on a share nine times in ten, but another choice of orbitals often changes a share by 10 to 60% of itself, and typically moves a centre by 0.1 eV, or by 0.3 for an early metal's d and 0.7 for a metal's p."}, "notes": ["Our DFT code projects the states on free atoms' orbitals, made orthogonal by Löwdin's method, and our own script averages over energy, so counts and shares are approximate.", "A shell's centre is the mean energy of the middle 80% of its filled states, over all its element's atoms, and its marks are the means around their 10% and 90% points. Its count includes its share of the bonds, so a formally empty shell has one too.", "What a shell has below the lowest energy that is counted, as in the 2s bands of N, O and F, is left out, so its count can be short.", "Energies are from the valence-band top, and states are counted down to −12 eV, or −17 for In 5s. A shell may have gaps between its marks, so its centre is a mean and needn't be a level. Weight in a distant band can pull a mark far out, and the centre too.", "The shares of the highest filled and the lowest empty state are means over any states that are degenerate with them. Those within 0.3 eV can differ, since a flatter band nearby can outweigh that state.", "These states are calculated without spin–orbit coupling, which would split In 5p.", "The remaining notes are on the crystal's structure and ground state.", "The gap in r²SCAN is typically 20 to 30% too narrow, by our tests."], "caution": "Some of these results are doubtful; see the notes after them.", "structure": {"cell": {"a": 8.535, "c": 23.322}, "sites": [["Li", "18f", 0.0193, 0.3781, 0.2137], ["In", "6c", 0, 0, 0.1544], ["In", "6c", 0, 0, 0.3539], ["P", "18f", 0.0007, 0.7033, 0.2489], ["O", "18f", 0.0051, 0.7988, 0.3033], ["O", "18f", 0.0652, 0.8388, 0.5878], ["O", "18f", 0.0783, 0.5684, 0.8654], ["O", "18f", 0.0931, 0.5645, 0.563]], "relaxed_in": "r²SCAN", "starting_structure": "a calculated one from the Materials Project"}, "values": {"filled_shells": {"In 5s": {"electrons_per_atom": 0.5, "centre_eV": -6.24, "lower_mark_eV": -8.3, "upper_mark_eV": -2.5}, "In 5p": {"electrons_per_atom": 0.8, "centre_eV": -4.61, "lower_mark_eV": -7.4, "upper_mark_eV": -1.9}, "P 3p": {"electrons_per_atom": 1.1, "centre_eV": -4.78, "lower_mark_eV": -6.1, "upper_mark_eV": -2.5}, "O 2p": {"electrons_per_atom": 5.0, "centre_eV": -2.52, "lower_mark_eV": -6.0, "upper_mark_eV": -0.4}}, "shares_within_0.3_eV_of_the_valence_band_top_percent": {"O 2p": 97, "the rest": 2}, "shares_within_0.3_eV_of_the_conduction_band_bottom_percent": {"In 5s": 34, "O 2p": 11, "In 5p": 1, "the rest": 54}, "shares_of_the_highest_filled_state_percent": {"O 2p": 97, "P 3p": 1, "the rest": 2}, "shares_of_the_lowest_empty_state_percent": {"In 5s": 33, "O 2p": 9, "the rest": 58}}, "ground_state": {"method": "r²SCAN", "program": "our DFT code", "energy_above_hull_meV_per_atom": 8, "magnetic_order": "none"}, "notes_on_the_results": {"notes": ["The rest of the states lies in shells that aren't named, such as most elements' outer s, or in no orbital, as between the atoms. At the conduction-band bottom it is so large that the named shells are a poor description. Most metals' empty p shells aren't projected on, so their neighbours' counts and shares take in part of that weight."]}, "run_times": {"this_property": ["Our DFT code, r²SCAN single point with density of states (40 atoms, 4×4×4 k-mesh, 8×8×8 k-mesh for the density of states): 53 s on 16 vCPUs (AMD EPYC)."]}}